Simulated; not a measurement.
{"formula": "BiInSe2", "space_group": "C2/m", "property": "Seebeck coefficient against doping and temperature", "of": {"carriers": "holes"}, "method": {"name": "Boltzmann equation at a constant relaxation time, on r²SCAN's bands with spin–orbit coupling and without rVV10", "program": "The DFT code and BoltzTraP2 26.3.1", "known_error": "In our tests on six undoped semimetals at 300 K, it had the wrong sign in four, and missed the measured coefficients by 9 to 177 μV/K. In later tests with the DFT code on ScAs and WSi₂, whose bands overlap by over 1 eV, it had the right signs, and missed their small coefficients by up to 7 μV/K. Our only test on a doped crystal whose bands overlap by over 0.1 eV in r²SCAN was Cu₃SbSe₄, which is really a semiconductor, and there it missed measured coefficients by up to 340 μV/K."}, "notes": ["BoltzTraP2 interpolated the bands from 674 k-points that symmetry leaves distinct, and misses further points near the edges by about 1 meV.", "Each mass is that of one parabolic band with as many holes and the same conductivity or Seebeck coefficient. Those are of the holes alone, and count the undoped crystal's own among them.", "While one sign of carrier conducts, the coefficient depends on how the relaxation time changes with energy, and not on its length. The second set of values has scattering in proportion to the density of states, which in doped crystals missed measurements by more, nearly always falling short, and sometimes had the wrong sign. Among undoped semimetals it had the measured sign in CoSi, NbP, NbAs, TaAs and ScAs, but on r²SCAN's bands not in Fe₂VAl.", "Doping only moves the Fermi level in the static crystal's bands, which is crude at 10²¹ per cm³. Phonon drag and polarons are left out, and whether the crystal can be so doped or so heated isn't calculated."], "caution": "Some of these results are doubtful; see the notes after them.", "structure": {"cell": {"a": 17.454, "b": 4.116, "c": 6.714, "beta": 90.51}, "sites": [["Bi", "4i", 0.247, 0, 0.6695], ["In", "2a", 0, 0, 0], ["In", "2d", 0, 0.5, 0.5], ["Se", "4i", 0.0865, 0, 0.6612], ["Se", "4i", 0.4141, 0, 0.8302]], "relaxed_in": "r²SCAN+rVV10", "starting_structure": "a calculated one from the Alexandria database"}, "values": {"net_doping_per_cm3": [1e+18, 1e+19, 1e+20, 1e+21], "seebeck_coefficient_microvolt_per_K": {"300 K": [21, 22, 26, 6], "600 K": [28, 29, 38, 12], "900 K": [24, 25, 38, 20]}, "seebeck_coefficient_with_scattering_by_density_of_states_microvolt_per_K": {"300 K": [-17, -17, -12, 3], "600 K": [-25, -25, -18, 8], "900 K": [-22, -22, -19, 5]}, "seebeck_coefficient_by_axis_microvolt_per_K": {"best conducting": {"300 K": [61, 60, 52, 7], "600 K": [99, 98, 87, 14], "900 K": [110, 110, 104, 21]}, "second": {"300 K": [-26, -27, -27, -6], "600 K": [-50, -51, -52, -5], "900 K": [-71, -71, -73, 21]}, "third": {"300 K": [-9, -9, -11, -26], "600 K": [-26, -25, -26, -47], "900 K": [-47, -47, -45, -38]}}, "conductivity_over_relaxation_time_1e18_per_ohm_m_s": {"300 K": [21, 22, 25, 51], "600 K": [22, 23, 25, 50], "900 K": [24, 24, 26, 48]}, "conductivity_over_relaxation_time_by_axis_1e18_per_ohm_m_s": {"best conducting": {"300 K": [33, 35, 50, 140], "600 K": [34, 36, 49, 140], "900 K": [37, 38, 49, 130]}, "second": {"300 K": [25, 24, 20, 8.5], "600 K": [27, 26, 22, 8.9], "900 K": [29, 29, 25, 11]}, "third": {"300 K": [5.9, 5.9, 5.5, 2.4], "600 K": [6.1, 6.0, 5.6, 2.4], "900 K": [6.4, 6.3, 5.8, 2.7]}}, "undoped_seebeck_coefficient_microvolt_per_K": {"300 K": 21, "600 K": 28, "900 K": 23}, "undoped_seebeck_coefficient_with_scattering_by_density_of_states_microvolt_per_K": {"300 K": -17, "600 K": -25, "900 K": -22}, "undoped_seebeck_coefficient_by_axis_microvolt_per_K": {"best conducting": {"300 K": 61, "600 K": 99, "900 K": 110}, "second": {"300 K": -26, "600 K": -50, "900 K": -71}, "third": {"300 K": -9, "600 K": -26, "900 K": -47}}, "undoped_conductivity_over_relaxation_time_1e18_per_ohm_m_s": {"300 K": 21, "600 K": 22, "900 K": 24}, "undoped_conductivity_over_relaxation_time_by_axis_1e18_per_ohm_m_s": {"best conducting": {"300 K": 33, "600 K": 34, "900 K": 37}, "second": {"300 K": 25, "600 K": 27, "900 K": 29}, "third": {"300 K": 5.9, "600 K": 6.1, "900 K": 6.4}}, "undoped_carriers_of_each_sign_per_cm3": {"300 K": 8.3e+19, "600 K": 9.8e+19, "900 K": 1.2e+20}, "fermi_level_below_the_valence_band_top_eV": {"300 K": [0.15, 0.16, 0.2, 0.51], "600 K": [0.14, 0.14, 0.19, 0.51], "900 K": [0.12, 0.13, 0.18, 0.5]}, "conductivity_mass_in_electron_masses": {"300 K": [0.23, 0.23, 0.27, 0.55], "600 K": [0.27, 0.27, 0.3, 0.57], "900 K": [0.31, 0.32, 0.34, 0.6]}, "seebeck_mass_in_electron_masses": {"300 K": [0.52, 0.52, 0.58, 0.2], "600 K": [0.54, 0.54, 0.57, 0.23], "900 K": [0.54, 0.54, 0.55, 0.28]}, "highest_power_factor_over_relaxation_time_1e10_W_per_m_K2_s": {"300 K": 1.9, "600 K": 4.9, "900 K": 6.5}, "doping_at_that_power_factor_per_cm3": {"300 K": 2e+20, "600 K": 3e+20, "900 K": 4e+20}, "seebeck_coefficient_at_that_power_factor_microvolt_per_K": {"300 K": 26, "600 K": 40, "900 K": 44}, "overlap_of_these_bands_eV": 0.42}, "ground_state": {"method": "r²SCAN+rVV10", "program": "dft", "energy_above_hull_meV_per_atom": 42, "magnetic_order": "none"}, "notes_on_the_results": {"notes": ["The undoped crystal's own electrons and holes change the coefficient by 10 μV/K or more up to 10²⁰ per cm³ at 300 K, up to 10²⁰ at 600 K and up to 10²⁰ at 900 K, and the second set's often at heavier doping and lower temperature too. Those values hang on the overlap, and on giving electrons and holes the same relaxation time. r²SCAN can close a real gap. HSE06 gives these bands no gap.", "The bands have an overlap of 0.42 eV, against an overlap of 0.18 eV without spin–orbit coupling. A narrow gap or an overlap can change much with the method, and these results with it.", "Within 0.3 eV of their top, the valence bands have maxima at the zone-boundary point k = (0, 0, 0.5) (one valley). Here k is in the reciprocal axes of the conventional cell. Valleys with a barrier of under 15 meV between them count as one.", "If the real crystal has a gap, even HSE06 may leave it too narrow or closed, since the structure was relaxed without one, which can move the bonds that set it.", "The undoped values hang on the overlap, and the coefficient above all on the assumption that electrons and holes have the same relaxation time. At 300, 600 and 900 K the two sets disagree even in its sign, so the bands alone don't settle it.", "The values without an axis are for grains of all orientations side by side. In so low a symmetry the axes are the conductivity's principal ones, which are found anew at each doping and temperature. It can conduct under 5% as well along the third as it does at best, so the coefficient there is of little use, and a few carriers of the other sign can set it.", "The highest power factor is sought among the dopings of 10¹⁷ to 10²¹ per cm³ that give the coefficient the carriers' own sign, and leave the Fermi level within 0.5 eV of the overlap. At 300, 600 and 900 K its coefficient is under 100 μV/K in size, so the carriers' own conduction of heat would leave a poor thermoelectric.", "The remaining notes are on the crystal's structure and ground state.", "Spin–orbit coupling takes the ground state's density of states at the Fermi level from 0.02 to 0.04 per eV per atom."]}, "run_times": {"this_property": ["r²SCAN single point (8 atoms, 36 k-points): 9 s on 4 vCPUs (AMD EPYC).", "r²SCAN single point (8 atoms, 360 k-points): 14 s on 16 vCPUs (AMD EPYC).", "r²SCAN single point with band energies (8 atoms, 200 k-points, bands at 254 k-points): 13 s on 16 vCPUs (AMD EPYC).", "r²SCAN single point with band energies (8 atoms, 200 k-points, bands at 10 k-points): 20 s on 4 vCPUs (AMD EPYC).", "r²SCAN+SOC single point with band energies, 4 runs (8 atoms, 240 k-points): from 28 s (bands at 50 k-points) to 65 s (bands at 254 k-points) on 16 vCPUs (AMD EPYC), summing to 3.4 min.", "BoltzTraP2, band interpolation and Boltzmann transport (8 atoms, 7 bands, 674 irreducible k-points): 29 s on 4 vCPUs (AMD EPYC).", "BoltzTraP2, band interpolation and search for valleys (8 atoms, 7 bands, 674 irreducible k-points): 23 s on 4 vCPUs (AMD EPYC).", "Together these used 68 vCPU-minutes."]}}